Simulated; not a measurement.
{"formula": "Ni3As2", "space_group": "Ibam", "property": "plasma frequency and Fermi velocity", "method": {"name": "r²SCAN", "program": "The DFT code and BoltzTraP2 26.3.1", "known_error": "In our tests on 28 metals, its plasma frequencies missed the measured ones by 13% in the median and were mostly too high, most of all in the magnets Fe and FeSn, at 1.7 and 2.6 times the measured."}, "notes": ["BoltzTraP2 interpolated the bands from 638 irreducible k-points. The sums over the Fermi surface are at 300 K, without spin–orbit coupling. The plasma frequency is Drude's, unscreened. All electrons are taken to have one mean free path λ, which isn't calculated. Correlations that make electrons heavier are left out."], "structure": {"cell": {"a": 5.825, "b": 9.691, "c": 4.678}, "sites": [["Ni", "4a", 0, 0, 0.25], ["Ni", "8j", 0.1343, 0.3936, 0], ["As", "8j", 0.2428, 0.1492, 0]], "relaxed_in": "r²SCAN", "starting_structure": "a calculated one from the Alexandria database"}, "values": {"plasma_frequency_eV": 4.03, "rms_fermi_velocity_1e5_m_per_s": 4.19, "resistivity_times_mean_free_path_1e-16_ohm_m2": 14.2, "lowest_plasma_frequency_eV": 3.79, "highest_plasma_frequency_eV": 4.45, "resistivity_times_mean_free_path_along_best_axis_1e-16_ohm_m2": 12.0, "resistivity_times_mean_free_path_along_worst_axis_1e-16_ohm_m2": 15.8}, "ground_state": {"method": "r²SCAN", "program": "dft", "energy_above_hull_meV_per_atom": 30, "magnetic_order": "none"}, "notes_on_the_results": {"notes": ["The plasma frequency is 4.45 eV along b, 3.81 along a and 3.79 along c, with a root mean square of 4.03. On their own k-mesh, these sums have 0.47 states per eV and atom at the Fermi level.", "The resistivity times λ is 12.0 × 10⁻¹⁶ Ω m² along b, 15.4 along a and 15.8 along c, with a harmonic mean of 14.2.", "The remaining notes are on the crystal's structure and ground state.", "An estimate puts this formula's other structure higher. It rests on a stored DFT result in the DFT code's r²SCAN."]}, "run_times": {"this_property": ["r²SCAN single point with band energies (10 atoms, 320 k-points, bands at 110 k-points): 23 s on 4 vCPUs (Intel Xeon).", "r²SCAN single point with band energies, 4 runs (10 atoms, 320 k-points): from 14 s (bands at 258 k-points) to 29 s (bands at 638 k-points) on 16 vCPUs (Intel Xeon), summing to 95 s.", "BoltzTraP2, band interpolation and Boltzmann transport, 3 runs (10 atoms, 6 bands): from 6 s (110 irreducible k-points) to 7 s (638 irreducible k-points) on 4 vCPUs (Intel Xeon), summing to 19 s.", "Together these used 28 vCPU-minutes."]}}